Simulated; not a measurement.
{"formula": "Ti3SnC", "space_group": "Cmcm", "property": "vacancy", "of": {"defect": "Ti vacancy", "site": ["Ti", "8f", 0, 0.3823, 0.0391], "charge": 0}, "method": {"name": "r²SCAN supercell, relaxed in a fixed cell", "program": "dft", "known_error": "In 25 pure metals the vacancy's energy was 0.3 eV from the measured one on average and up to 1.1 eV off; no alloy or metallic compound was checked, and of magnetic compounds only two oxides, whose O vacancies were 0.3 and 0.9 eV too high."}, "notes": ["It is in a supercell of 60 atoms that repeats every 9.5 Å.", "In the compound the chemical potential of Ti is at most its element's, and wherever it is lower, the vacancy costs less by as much.", "An element's sites are numbered in the order in which the structure lists them.", "The values leave out spin–orbit coupling."], "structure": {"cell": {"a": 3.175, "b": 11.408, "c": 8.516}, "sites": [["Ti", "4c", 0, 0.0304, 0.25], ["Ti", "8f", 0, 0.3823, 0.0391], ["Sn", "4c", 0, 0.7448, 0.25], ["C", "4a", 0, 0, 0]], "relaxed_in": "r²SCAN", "starting_structure": "a calculated one from the Alexandria database"}, "values": {"formation_energy_with_its_atom_put_in_its_element_eV": 3.45, "the_same_with_no_atom_moved_eV": 3.89, "element_as": "ω-Ti (space group P6/mmm, lower in r²SCAN than its usual form)", "change_of_net_moment_muB": 0.0}, "ground_state": {"method": "r²SCAN", "program": "dft", "energy_above_hull_meV_per_atom": 0, "magnetic_order": "none"}, "notes_on_the_results": {"notes": ["Of the sites that DFT relaxed, the cheapest is Ti2.", "Relaxing moves the nearest atoms: 2 C by 0.09 Å outwards.", "A learned potential (PET-OMat) gave DFT its first guesses, and found no other low minimum by pushing the atoms around this vacancy. Also relaxed: Ti1, 0.07 eV higher (its largest move is Sn's 0.10 Å)."]}, "run_times": {"this_property": ["The learned potential PET-OMat, relaxations of a supercell with a vacancy (59 atoms, 2 defect positions): 29 s on 16 vCPUs (Intel Xeon).", "r²SCAN relaxation in a fixed cell, 3 runs (3×3×3 k-mesh): from 47 s (59 atoms, 5 steps) to 67 s (60 atoms, 4 steps) on 16 vCPUs, summing to 2.7 min.", "r²SCAN single point, 9 runs: from 8 s (10 atoms, 864 k-points) to 6.7 min (59 atoms, 3×3×3 k-mesh, spin-polarised) on 16 vCPUs, summing to 20 min.", "r²SCAN single point (10 atoms, 162 k-points): 11 s on 4 vCPUs (Intel Xeon).", "Together these used 6.2 vCPU-hours.", "Its runs, timed or not, include those on the perfect crystal, but not any shared ones behind its element's energy."]}}